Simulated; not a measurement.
{"formula": "Zr4NiRu3", "space_group": "Pmmm", "property": "plasma frequency and Fermi velocity", "method": {"name": "r²SCAN", "program": "The DFT code and BoltzTraP2 26.3.1", "known_error": "In our tests on 28 metals, its plasma frequencies missed the measured ones by 13% in the median and were mostly too high, most of all in the magnets Fe and FeSn, at 1.7 and 2.6 times the measured."}, "notes": ["BoltzTraP2 interpolated the bands from 2325 irreducible k-points. The sums over the Fermi surface are at 300 K, without spin–orbit coupling. The plasma frequency is Drude's, unscreened. All electrons are taken to have one mean free path λ, which isn't calculated. Correlations that make electrons heavier are left out.", "These are the figures of the magnetic order that is given, and can change much with that order.", "The remaining notes are on the crystal's structure and ground state.", "r²SCAN can give a metal moments that are too large, or that the real one lacks, and can choose the wrong order."], "values": {"plasma_frequency_eV": 3.78, "rms_fermi_velocity_1e5_m_per_s": 5.03, "resistivity_times_mean_free_path_1e-16_ohm_m2": 18.5, "lowest_plasma_frequency_eV": 2.82, "highest_plasma_frequency_eV": 4.31, "resistivity_times_mean_free_path_along_best_axis_1e-16_ohm_m2": 14.6, "resistivity_times_mean_free_path_along_worst_axis_1e-16_ohm_m2": 32.8}, "structure": {"cell": {"a": 3.251, "b": 4.592, "c": 9.183}, "sites": [["Zr", "1a", 0, 0, 0], ["Zr", "1c", 0, 0, 0.5], ["Zr", "2r", 0, 0.5, 0.2474], ["Ni", "1f", 0.5, 0.5, 0], ["Ru", "1h", 0.5, 0.5, 0.5], ["Ru", "2s", 0.5, 0, 0.2491]], "relaxed_in": "r²SCAN", "starting_structure": "a calculated one from the Alexandria database"}, "ground_state": {"method": "r²SCAN", "program": "dft", "energy_above_hull_meV_per_atom": 50, "magnetic_order": "antiferromagnetic"}, "notes_on_the_results": {"notes": ["The plasma frequency is 4.31 eV along a, 4.05 along b and 2.82 along c, with a root mean square of 3.78. On their own k-mesh, these sums have 0.37 states per eV and atom at the Fermi level.", "The resistivity times λ is 14.6 × 10⁻¹⁶ Ω m² along a, 15.8 along b and 32.8 along c, with a harmonic mean of 18.5."]}, "run_times": {"this_property": ["r²SCAN single point with band energies, 17 runs (16 atoms, 320 k-points, spin-polarised): from 35 s (bands at 54 k-points) to 2.0 min (bands at 332 k-points) on 16 vCPUs (AMD EPYC), summing to 25 min.", "BoltzTraP2, band interpolation and Boltzmann transport, 5 runs (16 atoms, 26 bands): from 5 s (54 irreducible k-points) to 35 s (2,325 irreducible k-points) on 4 vCPUs, summing to 77 s.", "Together these used 6.7 vCPU-hours."]}}